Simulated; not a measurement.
{"formula": "CaAg2Au4Ge", "space_group": "R-3m", "property": "Mössbauer parameters", "of": {"nucleus": "197Au"}, "method": {"name": "r²SCAN", "program": "dft", "known_error": "Those of linear gold(I) were 11 to 38% too small, and those of square-planar gold(III) up to 1.9 mm/s off, most of all where the measured one is near zero."}, "notes": ["Spin–orbit coupling is left out, which can move the gradients at and beside Au. In our tests it moved some heavy elements' by next to nothing, and Bi's in Bi₂Se₃ by over half.", "The line was fitted to shifts from −1.47 to +2.45 mm/s, so one outside that range may be further off."], "caution": "Some of these results are doubtful; see the notes after them.", "structure": {"cell": {"a": 4.776, "c": 22.931}, "sites": [["Ca", "3a", 0, 0, 0], ["Ag", "6c", 0, 0, 0.2586], ["Au", "6c", 0, 0, 0.1332], ["Au", "6c", 0, 0, 0.3863], ["Ge", "3b", 0, 0, 0.5]], "relaxed_in": "r²SCAN", "starting_structure": "a calculated one from the Alexandria database"}, "values": {"sites": {"Au1": {"isomer_shift_mm_per_s": null, "quadrupole_splitting_mm_per_s": 0.59, "Vzz_1e21_V_per_m2": 5.55, "asymmetry": 0, "Vzz_axis": "along c (along its bonds to Ag and Ca)"}, "Au2": {"isomer_shift_mm_per_s": null, "quadrupole_splitting_mm_per_s": -0.64, "Vzz_1e21_V_per_m2": -6.04, "asymmetry": 0, "Vzz_axis": "along c (towards a neighbouring Ge)"}}}, "ground_state": {"method": "r²SCAN", "program": "dft", "energy_above_hull_meV_per_atom": 140, "magnetic_order": "none"}, "notes_on_the_results": {"notes": ["The parameters are for atoms at rest. Velocities are for the γ ray of 77.3 keV. The splitting has the sign of eQVzz, for the ground level's tabulated quadrupole moment Q of +547 mb (Stone, IAEA, INDC(NDS)-0833, 2021). A site's number counts its element's sites in the structure's order.", "At Au1 the isomer shift comes out as +1.81 mm/s.", "At Au1, a coarser mesh of k-points changes the quadrupole splitting by 0.04 mm/s.", "At Au2 the isomer shift comes out as +4.15 mm/s.", "By Löwdin's projections in the DFT code, Au1's d orbitals hold 9.72 electrons, and dxy + dx²−y² − (dxz + dyz)/2 − dz² is −0.02, with z along the axis of Vzz; Au2's d orbitals hold 9.71 electrons, and dxy + dx²−y² − (dxz + dyz)/2 − dz² is +0.07, with z along the axis of Vzz. These counts move charge from anions to cations, so they compare only between sites with like neighbours, and to about 0.03 electron. A positive imbalance makes Vzz more positive, but uneven p orbitals, which aren't counted, often outweigh it.", "The isomer shift is against a source in Pt, from the density at the nucleus by a straight line that is fitted to the measured shifts of 12 sites. It misses those by nearly a fifth of their range, so the shift isn't given as a value."]}, "run_times": {"this_property": ["r²SCAN single point with electric field gradients (8 atoms, 2,916 k-points): 67 s on 4 vCPUs (Intel Xeon).", "r²SCAN single point with electric field gradients on a coarser k-mesh as a check (8 atoms, 1,323 k-points): 80 s on 4 vCPUs (Intel Xeon).", "r²SCAN single point (8 atoms, 784 k-points): 39 s on 4 vCPUs (Intel Xeon).", "Together these used 12 vCPU-minutes."]}}